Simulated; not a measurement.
{"formula": "CdFe2Br8", "space_group": "C2/m", "property": "band gap and magnetic moments under pressure", "method": {"name": "r²SCAN+U+rVV10 (U = 2.5 eV on Fe), from cells of slightly less and more volume with the shape and atoms relaxed, at 0 K", "program": "dft", "known_error": "In our tests of r²SCAN on nine mostly stiff crystals without moments, the gap's dE/d ln V was on average 1.0 eV from the measured one and its dE/dP 7 meV per GPa, though a soft crystal's error per GPa can be many times that, and those tests say nothing of a magnet's slopes."}, "notes": ["Its molecules, chains or layers are only weakly bound to one another, so the modulus, and any slope per GPa, is rough.", "The remaining notes are on the crystal's structure and ground state.", "In our tests on five chlorides and bromides, the gap in r²SCAN with a U was up to 1.5 eV too narrow.", "r²SCAN+U+rVV10 can choose the wrong magnetic order, or give one to a crystal that really has none."], "caution": "The crystal's structure or ground state is in some doubt; see the notes after the results.", "structure": {"cell": {"a": 13.583, "b": 7.858, "c": 6.408, "beta": 93.58}, "sites": [["Cd", "2a", 0, 0, 0], ["Fe", "4i", 0.1763, 0, 0.6249], ["Br", "4i", 0.1754, 0, 0.2548], ["Br", "4i", 0.3388, 0, 0.7476], ["Br", "8j", 0.0872, 0.2377, 0.7512]], "relaxed_in": "r²SCAN+U+rVV10 (U = 2.5 eV on Fe)", "starting_structure": "a calculated one from the Open Quantum Materials Database"}, "values": {"gap_slope_with_pressure_meV_per_GPa": -147, "gap_slope_with_log_volume_eV": 1.65, "least_direct_gap_slope_with_log_volume_eV": 1.45, "log_moment_slope_with_log_volume": 0.05, "hydrostatic_bulk_modulus_GPa": 11.2}, "ground_state": {"method": "r²SCAN+U+rVV10", "program": "dft", "energy_above_hull_meV_per_atom": 52, "band_gap_eV": 2.06, "magnetic_order": "antiferromagnetic"}, "notes_on_the_results": {"notes": ["With 2% less and more volume (steps of 0.02 in ln V), and the shape and atoms relaxed, in the same magnetic order, the pressure changes by +0.25 and −0.20 GPa, which is a bulk modulus of 11.2 GPa. Each 1% of volume changes a by 0.25%, b by 0.56% and c by 0.19%, and the angles too.", "The r²SCAN+U+rVV10 gap changes by −34 meV when squeezed and by +32 meV when stretched, so dE/d ln V is 1.65 eV and dE/dP is −147.0 meV per GPa.", "The least direct gap changes by −30 meV when squeezed and by +28 meV when stretched, so its dE/d ln V is 1.45 eV and its dE/dP is −129.2 meV per GPa.", "The integral of the spin density's size, which is 0.91 μB per atom, changes by −0.10% when squeezed and by +0.09% when stretched, so d ln m/d ln V is 0.05.", "The remaining notes are on the crystal's structure and ground state.", "The crystal's relaxation moved far from the starting structure."]}, "run_times": {"this_property": ["r²SCAN+U+rVV10 relaxation in a fixed cell, 9 runs (22 atoms, 72 k-points, spin-polarised): from 32 s (3 steps) to 1.9 min (5 steps) on 16 vCPUs (Intel Xeon), summing to 10 min.", "r²SCAN+U+rVV10 single point with band energies, 3 runs (22 atoms, 72 k-points, spin-polarised): from 46 s (bands at 37 k-points) to 64 s (bands at 39 k-points) on 16 vCPUs (Intel Xeon), summing to 2.8 min.", "Together these used 3.5 vCPU-hours."]}}